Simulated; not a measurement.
{"formula": "Hg2CdF8", "space_group": "P-1", "property": "orbital make-up of the electronic states", "method": {"name": "r²SCAN+rVV10, with Löwdin's projections of the states", "program": "our DFT code", "known_error": "In our tests on 61 crystals, our DFT code and VASP agreed within 0.05 eV on a centre and 1 point on a share nine times in ten, but another choice of orbitals often changes a share by 10 to 60% of itself, and typically moves a centre by 0.1 eV, or by 0.3 for an early metal's d and 0.7 for a metal's p."}, "notes": ["Our DFT code projects the states on free atoms' orbitals, made orthogonal by Löwdin's method, and our own script averages over energy, so counts and shares are approximate.", "A shell's centre is the mean energy of the middle 80% of its filled states, over all its element's atoms, and its marks are the means around their 10% and 90% points. Its count includes its share of the bonds, so a formally empty shell has one too.", "What a shell has below the lowest energy that is counted, as in the 2s bands of N, O and F, is left out, so its count can be short.", "In our tests against measurement (in arXiv:1505.05245 and arXiv:2007.11150), r²SCAN put the d states of Zn and Cd 1.6 to 3.2 eV too high.", "Energies are from the valence-band top, and states are counted down to −12 eV, or −17 for Hg 5d and Cd 4d. A shell may have gaps between its marks, so its centre is a mean and needn't be a level. Weight in a distant band can pull a mark far out, and the centre too.", "The shares of the highest filled and the lowest empty state are means over any states that are degenerate with them. Those within 0.3 eV can differ, since a flatter band nearby can outweigh that state.", "The rest of the states lies in shells that aren't named, such as most elements' outer s, or in no orbital, as between the atoms. Most metals' empty p shells aren't projected on, so their neighbours' counts and shares take in part of that weight.", "These states are calculated without spin–orbit coupling, which would split Hg 5d.", "The remaining notes are on the crystal's structure and ground state.", "r²SCAN+rVV10 can choose the wrong magnetic order, or give one to a crystal that really has none."], "caution": "The crystal's structure or ground state is in some doubt; see the notes after the results.", "values": {"filled_shells": {"Hg 5d": {"electrons_per_atom": 9.5, "centre_eV": -5.06, "lower_mark_eV": -6.5, "upper_mark_eV": -1.8}, "Cd 4d": {"electrons_per_atom": 9.9, "centre_eV": -5.38, "lower_mark_eV": -6.5, "upper_mark_eV": -2.8}, "F 2p": {"electrons_per_atom": 5.6, "centre_eV": -2.54, "lower_mark_eV": -5.6, "upper_mark_eV": -1.2}}, "shares_within_0.3_eV_of_the_valence_band_top_percent": {"F 2p": 65, "Hg 5d": 30, "Cd 4d": 3, "the rest": 2}, "shares_within_0.3_eV_of_the_conduction_band_bottom_percent": {"F 2p": 63, "Hg 5d": 33, "Cd 4d": 1, "the rest": 3}, "shares_of_the_highest_filled_state_percent": {"F 2p": 66, "Hg 5d": 29, "Cd 4d": 4, "the rest": 1}, "shares_of_the_lowest_empty_state_percent": {"F 2p": 62, "Hg 5d": 34, "the rest": 4}}, "structure": {"cell": {"a": 4.94, "b": 5.889, "c": 5.893, "alpha": 72.22, "beta": 78.49, "gamma": 79.47}, "sites": [["Hg", "2i", 0.2952, 0.3476, 0.3372], ["Cd", "1a", 0, 0, 0], ["F", "2i", 0.242, 0.6364, 0.0336], ["F", "2i", 0.25, 0.054, 0.638], ["F", "2i", 0.2338, 0.5771, 0.5516], ["F", "2i", 0.31, 0.1258, 0.1269]], "relaxed_in": "r²SCAN+rVV10", "starting_structure": "a calculated one from the Alexandria database"}, "ground_state": {"method": "r²SCAN+rVV10", "program": "our DFT code", "energy_above_hull_meV_per_atom": 55, "magnetic_order": "antiferromagnetic"}, "notes_on_the_results": {"notes": ["The remaining notes are on the crystal's structure and ground state.", "At its size, the gap in r²SCAN+rVV10 is typically 20 to 40% too narrow, by our tests, and can be under half the real one."]}, "run_times": {"this_property": ["Our DFT code, r²SCAN+rVV10 single point with density of states (22 atoms, 90 k-points, 600-point k-mesh for the density of states, spin-polarised): 2.1 min on 16 vCPUs (Intel Xeon)."]}}